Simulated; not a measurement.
{"material": "amorphous SiO₂/largely crystalline HfO₂ with an oxide layer of 75% Ga and 25% Ti", "family": "dipole layers between amorphous silica and largely crystalline hafnia", "design": {"dopant": "Ga", "codopant": "Ti", "share": 25}, "added_cations_1e14_per_cm2": {"Ga": 5.44, "Ti": 1.81}, "method": "Learned potentials made this structure. NEP89 quenched the two films, and PET-MAD relaxed them, and then, with every mass set to 25 u, melted the middle of the stack at 5000 K, held it at 3200 K for 4.5 ps, cooled it to 1400 K in 9 ps and then to 100 K, and relaxed it. r²SCAN at 500 eV (PAW, Γ point, dipole correction) then relaxed it for up to 12 steps, towards 0.12 eV/Å. Atoms tagged 0 stayed where the potentials put them, and those tagged 2 moved as one body. The undoped stacks' and crystalline oxides' values were calculated beforehand in the DFT code, with the same PAW files. A threshold shift is the vacuum step of a blank, which is the same stack with a layer of HfO₂, less this stack's.", "check_against_measurements": "This method missed its check: for six elements, differences between mean shifts were 0.32 V off, where 0.25 was allowed and predicting no change gives 0.44. That supports a large change's direction, and not its size. The other quantities are unchecked. No measured shift was compared for Ga. Measured with Ti alone, in other stacks: about +0.25 V for 1 nm of its oxide (Maeng et al., Applied Physics Letters 96, 082905, 2010).", "limits": "There is no silicon channel, gate metal or fixed charge, and the layer was put at the interface by hand. The potentials have no explicit long-range electrostatics. PET-MAD's energies favour large dipoles more than r²SCAN's do, so it probably exaggerates differences between layers. The slab's free faces can set its gap. The melt's height is fixed by an assumed volume for each oxide, which the added thickness mostly repeats.", "note": "This is one small glass. Its step scatters from glass to glass by 0.6 to 1.2 V, depending on the layer, so only the mean of many is a prediction. A state's shares are as the DFT code divides it among the atoms, and another division would give other shares.", "zero_of_the_shifts": "The blank only adds HfO₂ to HfO₂, which should shift nothing, yet its vacuum step lies 0.26 ± 0.05 V from that of the stack with no layer, for an unknown cause. So the zero of these shifts is unsure by about that much, and those from the blank were mostly more negative than the measured ones.", "threshold_shift_of_all_cells_V": {"mean": 0.077, "standard_error": 0.066, "cells": 128, "mean_from_the_stack_with_no_layer": 0.342}, "r2SCAN": {"vacuum_step_hafnia_less_silica_eV": -2.022, "slab_gap_eV": 2.59, "highest_filled_state_shares": {"O": 0.96, "Si": 0.02, "Hf": 0.0, "Ga": 0.01, "Ti": 0.0}, "lowest_empty_state_shares": {"O": 0.18, "Si": 0.0, "Hf": 0.03, "Ga": 0.0, "Ti": 0.78}, "threshold_shift_V": 1.023, "largest_force_left_eV_per_angstrom": 0.083, "dopants": {"Ga": {"effective_coordination_number": 4.25, "oxygen_bond_angstrom": 1.877, "share_of_its_oxygens_on_Si": 0.32, "share_of_its_oxygens_on_Hf": 0.73}, "Ti": {"effective_coordination_number": 4.72, "oxygen_bond_angstrom": 1.895, "share_of_its_oxygens_on_Si": 0.1, "share_of_its_oxygens_on_Hf": 0.9}}, "Si_O_Si_bridges": 40, "oxygens_on_one_Si": 16, "O_O_bonds": 0}, "structure_from_the_learned_potentials": {"cell_angstrom": [10.5, 10.5, 29.0], "elements": "O O Si Si Si Si O Si O O O Si O O O O O O O O Si Si Si Si O O O O O O O Si O O O O O O Si O Si O O O Si Si Si Si O O Si Si Si O O O Si O O O O O O Si Si Si O O O O O O Hf O O O Hf O Hf O O Hf Hf O Hf O O O O Hf O Hf Hf O O O O O O O O O O O O O O O O Hf O O Hf Hf O Hf O O O O Hf Hf Hf O Hf Hf Hf Hf O O O O O O Hf O O O O Hf Hf O O Hf O Ga O O Ti O O Ti O Ga O Ga O Ga Ga Ga O O O O O", "tags": "010000111110011101010010010000100010011011011011111011111011000100110000112111222221222122211122112221212111111212222112121212211211222112112121111111111111111111111", "positions_angstrom": [[1.488, 1.186, 7.141], [3.354, 1.464, 9.904], [5.208, 3.607, 6.485], [2.001, 6.512, 8.706], [0.108, 1.765, 7.836], [2.524, 10.424, 6.915], [9.1, 1.946, 15.929], [7.658, 1.275, 11.905], [2.218, 3.606, 10.805], [4.194, 5.443, 17.73], [8.259, 2.26, 10.731], [10.142, 4.735, 8.136], [2.964, 9.984, 8.434], [9.908, 10.209, 10.459], [4.548, 9.753, 10.6], [6.41, 1.895, 12.729], [0.076, 7.246, 5.342], [6.39, 6.565, 13.718], [6.92, 10.474, 6.354], [5.278, 8.835, 12.961], [5.449, 0.636, 6.688], [6.545, 5.991, 6.627], [3.48, 4.457, 11.431], [3.738, 6.014, 6.35], [5.057, 3.62, 8.102], [6.756, 4.217, 10.234], [7.717, 6.801, 5.871], [5.443, 2.107, 6.008], [2.614, 6.814, 5.518], [1.752, 9.341, 5.984], [2.463, 7.261, 10.019], [5.653, 4.68, 9.165], [9.348, 0.839, 7.326], [1.266, 7.563, 7.71], [8.646, 8.034, 10.809], [9.539, 5.99, 7.315], [3.376, 6.123, 7.935], [2.779, 8.57, 12.229], [9.038, 5.134, 13.482], [9.103, 8.836, 6.457], [4.102, 9.548, 12.16], [0.641, 1.93, 9.382], [10.342, 3.314, 7.355], [1.406, 1.314, 11.785], [8.271, 3.862, 10.612], [9.23, 7.217, 6.271], [6.149, 0.623, 16.951], [6.1, 8.094, 14.105], [4.419, 4.978, 10.204], [9.209, 4.42, 9.427], [1.921, 2.074, 10.378], [4.172, 0.146, 9.313], [2.203, 7.176, 11.6], [8.717, 4.442, 12.064], [8.967, 6.761, 13.154], [0.588, 7.07, 11.684], [9.663, 7.714, 12.032], [7.96, 9.428, 8.551], [3.852, 0.464, 12.94], [7.351, 10.394, 11.039], [6.523, 4.466, 6.059], [3.907, 4.44, 5.922], [3.986, 0.092, 6.168], [8.451, 9.558, 10.148], [1.427, 7.761, 6.093], [8.323, 10.082, 7.124], [4.145, 3.492, 12.539], [2.891, 5.818, 12.147], [5.176, 6.732, 6.16], [1.083, 5.178, 8.746], [6.45, 5.825, 8.278], [5.37, 0.556, 8.307], [8.409, 3.302, 17.184], [4.752, 4.537, 15.019], [7.485, 4.2, 21.836], [9.705, 7.219, 15.845], [5.473, 8.371, 17.495], [9.125, 2.398, 18.966], [7.486, 7.981, 23.215], [0.49, 6.734, 21.633], [3.985, 4.206, 21.845], [5.736, 5.316, 22.119], [3.984, 7.984, 23.221], [8.713, 8.01, 18.938], [5.736, 0.072, 22.128], [0.486, 4.205, 21.845], [9.235, 1.435, 23.608], [5.611, 2.661, 19.928], [2.234, 1.44, 23.615], [3.985, 2.736, 23.239], [5.736, 1.437, 23.605], [0.467, 1.214, 19.346], [0.486, 4.911, 19.063], [2.256, 5.492, 19.978], [2.236, 9.132, 23.652], [2.235, 3.884, 23.658], [3.722, 8.088, 18.361], [0.803, 6.645, 17.935], [9.232, 3.88, 23.657], [0.488, 9.459, 21.835], [3.978, 1.487, 21.652], [1.987, 4.215, 16.475], [2.234, 6.69, 23.599], [8.872, 1.06, 12.944], [7.484, 1.482, 21.65], [1.168, 3.061, 19.127], [9.315, 5.481, 20.008], [5.574, 5.498, 19.917], [6.052, 0.215, 20.0], [0.552, 5.683, 15.827], [2.245, 6.597, 15.405], [3.973, 6.735, 21.635], [6.41, 5.65, 15.488], [0.487, 7.982, 23.22], [5.738, 9.128, 23.647], [2.236, 0.078, 22.133], [7.486, 9.455, 21.829], [3.926, 2.54, 17.946], [6.219, 8.033, 19.428], [3.984, 9.459, 21.835], [3.84, 6.55, 19.502], [0.485, 2.735, 23.24], [4.224, 1.137, 19.419], [9.237, 6.685, 23.587], [10.222, 8.302, 17.686], [9.235, 5.316, 22.119], [2.235, 5.322, 22.124], [5.488, 3.949, 18.35], [7.049, 9.771, 17.346], [5.738, 3.882, 23.658], [4.757, 0.016, 17.658], [2.378, 0.552, 19.944], [5.734, 6.688, 23.586], [0.487, 1.487, 21.653], [7.485, 2.733, 23.236], [9.901, 4.596, 17.273], [8.784, 0.245, 19.975], [9.234, 9.125, 23.645], [6.878, 1.754, 17.902], [7.515, 6.306, 19.345], [9.237, 0.072, 22.128], [5.284, 7.803, 15.554], [7.484, 6.728, 21.631], [5.06, 2.515, 14.033], [9.989, 9.008, 13.013], [2.559, 2.507, 16.664], [0.4, 9.878, 18.535], [6.547, 3.896, 16.607], [7.471, 1.902, 19.76], [0.003, 4.862, 14.098], [6.768, 6.566, 17.369], [10.464, 0.834, 15.769], [5.852, 1.262, 15.523], [7.508, 9.431, 19.466], [8.034, 4.756, 14.716], [3.388, 5.355, 15.988], [7.407, 8.94, 14.485], [9.137, 8.538, 14.664], [2.32, 1.283, 13.468], [10.309, 0.279, 12.199], [3.159, 2.143, 14.889], [1.18, 1.362, 17.054], [9.862, 9.647, 16.03], [0.767, 0.661, 14.138], [7.441, 4.228, 18.885]]}, "structure_after_r2SCAN": {"cell_angstrom": [10.5, 10.5, 29.0], "elements": "O O Si Si Si Si O Si O O O Si O O O O O O O O Si Si Si Si O O O O O O O Si O O O O O O Si O Si O O O Si Si Si Si O O Si Si Si O O O Si O O O O O O Si Si Si O O O O O O Hf O O O Hf O Hf O O Hf Hf O Hf O O O O Hf O Hf Hf O O O O O O O O O O O O O O O O Hf O O Hf Hf O Hf O O O O Hf Hf Hf O Hf Hf Hf Hf O O O O O O Hf O O O O Hf Hf O O Hf O Ga O O Ti O O Ti O Ga O Ga O Ga Ga Ga O O O O O", "tags": "010000111110011101010010010000100010011011011011111011111011000100110000112111222221222122211122112221212111111212222112121212211211222112112121111111111111111111111", "positions_angstrom": [[1.488, 1.186, 7.141], [3.378, 1.474, 9.889], [5.208, 3.607, 6.485], [2.001, 6.512, 8.706], [0.108, 1.765, 7.836], [2.524, 10.424, 6.915], [9.156, 1.668, 15.547], [7.728, 1.15, 11.736], [2.174, 3.612, 10.716], [4.338, 5.208, 17.354], [8.206, 2.079, 10.458], [10.142, 4.735, 8.136], [2.964, 9.984, 8.434], [9.984, 10.023, 10.383], [4.544, 9.698, 10.55], [6.467, 1.783, 12.521], [0.076, 7.246, 5.342], [6.421, 6.212, 13.393], [6.92, 10.474, 6.354], [5.255, 8.54, 12.749], [5.449, 0.636, 6.688], [6.545, 5.991, 6.627], [3.47, 4.385, 11.366], [3.738, 6.014, 6.35], [5.057, 3.62, 8.102], [6.74, 4.138, 10.205], [7.717, 6.801, 5.871], [5.443, 2.107, 6.008], [2.614, 6.814, 5.518], [1.752, 9.341, 5.984], [2.51, 7.231, 10.018], [5.653, 4.68, 9.165], [9.348, 0.839, 7.326], [1.266, 7.563, 7.71], [8.685, 7.835, 10.636], [9.539, 5.99, 7.315], [3.376, 6.123, 7.935], [2.732, 8.52, 12.208], [9.114, 4.864, 13.305], [9.103, 8.836, 6.457], [4.108, 9.412, 12.081], [0.622, 1.895, 9.384], [10.342, 3.314, 7.355], [1.449, 1.242, 11.707], [8.243, 3.691, 10.48], [9.23, 7.217, 6.271], [6.226, 0.294, 16.601], [6.075, 7.717, 13.823], [4.427, 4.985, 10.197], [9.186, 4.389, 9.391], [1.927, 2.063, 10.334], [4.172, 0.146, 9.313], [2.227, 7.089, 11.587], [8.717, 4.105, 11.965], [8.981, 6.48, 12.956], [0.622, 6.922, 11.619], [9.657, 7.502, 11.886], [7.96, 9.428, 8.551], [3.94, 0.324, 12.902], [7.428, 10.189, 11.043], [6.523, 4.466, 6.059], [3.907, 4.44, 5.922], [3.986, 0.092, 6.168], [8.509, 9.404, 10.096], [1.427, 7.761, 6.093], [8.323, 10.082, 7.124], [4.097, 3.282, 12.357], [2.931, 5.741, 12.141], [5.176, 6.732, 6.16], [1.083, 5.178, 8.746], [6.45, 5.825, 8.278], [5.37, 0.556, 8.307], [8.46, 3.049, 16.753], [4.762, 4.255, 14.718], [7.576, 3.868, 21.439], [9.776, 6.966, 15.582], [5.52, 8.057, 17.142], [9.221, 2.099, 18.555], [7.576, 7.649, 22.818], [0.581, 6.402, 21.237], [4.076, 3.874, 21.449], [5.826, 4.984, 21.722], [4.074, 7.652, 22.824], [8.765, 7.701, 18.662], [5.826, -0.26, 21.731], [0.576, 3.873, 21.448], [9.326, 1.103, 23.211], [5.722, 2.315, 19.552], [2.325, 1.108, 23.218], [4.076, 2.404, 22.842], [5.826, 1.105, 23.209], [0.538, 0.893, 18.967], [0.593, 4.582, 18.696], [2.372, 5.172, 19.59], [2.326, 8.8, 23.255], [2.326, 3.552, 23.262], [3.771, 7.817, 18.016], [0.868, 6.355, 17.629], [9.322, 3.548, 23.26], [0.579, 9.127, 21.439], [4.068, 1.155, 21.255], [2.046, 4.057, 16.329], [2.324, 6.358, 23.202], [8.976, 1.038, 12.745], [7.574, 1.15, 21.253], [1.29, 2.734, 18.746], [9.397, 5.135, 19.622], [5.661, 5.16, 19.554], [6.128, -0.133, 19.622], [0.623, 5.451, 15.548], [2.291, 6.362, 15.063], [4.064, 6.403, 21.238], [6.429, 5.335, 15.198], [0.578, 7.65, 22.823], [5.828, 8.796, 23.25], [2.326, -0.254, 21.736], [7.576, 9.123, 21.432], [3.969, 2.252, 17.655], [6.243, 7.678, 19.062], [4.074, 9.127, 21.439], [3.936, 6.268, 19.13], [0.576, 2.403, 22.843], [4.299, 0.803, 19.055], [9.327, 6.353, 23.19], [10.279, 8.0, 17.421], [9.326, 4.984, 21.722], [2.326, 4.99, 21.727], [5.538, 3.63, 18.003], [7.1, 9.43, 17.021], [5.829, 3.55, 23.261], [4.825, -0.296, 17.302], [2.458, 0.234, 19.573], [5.824, 6.356, 23.189], [0.578, 1.155, 21.256], [7.576, 2.401, 22.839], [9.978, 4.293, 16.939], [8.863, -0.068, 19.575], [9.325, 8.793, 23.248], [6.987, 1.422, 17.519], [7.593, 5.965, 18.975], [9.327, -0.26, 21.732], [5.242, 7.344, 15.248], [7.574, 6.397, 21.235], [5.036, 2.229, 13.788], [9.863, 8.809, 12.868], [2.499, 2.314, 16.507], [0.544, 9.541, 18.22], [6.536, 3.546, 16.241], [7.582, 1.608, 19.358], [0.108, 4.596, 13.832], [6.896, 6.264, 17.014], [10.472, 0.505, 15.51], [5.897, 0.918, 15.183], [7.546, 9.109, 19.108], [8.172, 4.505, 14.601], [3.446, 5.141, 15.653], [7.33, 8.583, 14.315], [9.07, 8.27, 14.484], [2.328, 1.104, 13.344], [10.366, 0.098, 12.104], [3.112, 1.969, 14.749], [1.169, 1.078, 16.782], [9.75, 9.392, 15.856], [0.838, 0.236, 13.913], [7.508, 3.886, 18.489]]}, "run_times": ["melt and quench of 2 cells with the learned potential PET-MAD, 64 runs (165 atoms): 2,139 to 5,651 s each on 4 vCPUs (AMD EPYC, Intel Xeon).", "r²SCAN relaxation, 128 runs (165 atoms): 107 to 778 s each on 16 vCPUs (AMD EPYC, Intel Xeon).", "HSE06 single point, 4 runs (165 atoms): 545 to 797 s each on 16 vCPUs (AMD EPYC)."]}